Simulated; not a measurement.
{"material": "amorphous In₃₈Sn₃₆Zn₂₆ oxide", "nominal_atomic_percent": {"In": 14.9, "O": 60.78, "Sn": 14.12, "Zn": 10.2}, "how_its_cells_were_made": "The learned potential PET-MAD-S 1.6 cooled 6 melts of about 99 atoms (starting temperature 3400 to 3900 K) at 75 to 86 K/ps, with its pressure corrected to DFT's, to 45% of their starting temperature, and then to 300 K in a few ps. VASP, in r²SCAN+rVV10 without spin, then relaxed each glass's atoms and volume at 0 K. Springs kept the hot anions from pairing. So fast a quench leaves more disorder than a real glass has, and the composition may really crystallise or unmix.", "cell": "Number 5 of 6. One cell's values scatter about the glass's.", "atoms_in_the_cell": {"In": 16, "O": 62, "Sn": 14, "Zn": 10}, "structure": {"method": "A learned potential's quench, last relaxed in r²SCAN+rVV10 by our DFT code.", "cubic_cell_side_angstrom": 11.054, "positions_angstrom": {"In": [[10.11, 1.04, 10.1], [0.43, 6.21, 2.7], [5.6, 8.2, 8.91], [6.67, 2.92, 4.49], [0.95, 9.54, 9.25], [6.79, 8.48, 5.6], [8.51, 8.31, 2.63], [8.74, 9.86, 8.35], [2.53, 8.35, 6.63], [2.87, 3.45, 4.26], [5.39, 5.66, 3.41], [8.73, 1.0, 2.04], [3.25, 8.54, 2.93], [0.58, 3.18, 1.24], [3.42, 5.34, 0.85], [0.49, 9.31, 1.36]], "O": [[5.53, 0.51, 8.85], [4.36, 6.81, 2.02], [5.72, 6.78, 5.21], [2.66, 1.39, 4.3], [5.53, 1.62, 3.29], [9.83, 2.76, 8.79], [1.42, 4.36, 8.93], [8.54, 2.12, 3.78], [0.4, 10.74, 10.89], [1.96, 1.75, 1.46], [9.8, 2.56, 0.53], [1.73, 7.62, 1.91], [4.88, 4.27, 5.01], [2.62, 1.65, 8.95], [10.52, 8.44, 3.06], [7.98, 8.33, 0.58], [3.03, 6.39, 10.21], [6.83, 9.33, 7.52], [0.4, 2.7, 3.36], [5.13, 9.3, 2.34], [9.9, 8.97, 6.79], [10.6, 5.57, 6.65], [1.84, 5.24, 3.94], [6.7, 4.11, 2.66], [7.41, 3.62, 8.9], [4.14, 9.05, 7.8], [7.13, 1.75, 0.85], [10.58, 10.96, 8.42], [5.65, 6.81, 10.49], [6.94, 6.88, 2.52], [8.33, 4.07, 5.76], [4.64, 4.23, 8.16], [1.0, 7.67, 5.29], [1.84, 10.32, 7.33], [10.28, 5.56, 9.73], [9.91, 5.07, 3.78], [1.24, 5.06, 0.87], [10.39, 2.38, 6.33], [8.6, 7.76, 4.8], [3.94, 3.93, 2.41], [2.2, 10.29, 2.25], [3.48, 9.13, 4.88], [9.64, 6.36, 1.56], [4.65, 1.07, 0.51], [10.55, 0.09, 2.25], [7.84, 5.32, 10.9], [6.51, 2.29, 6.43], [0.31, 10.84, 4.88], [8.18, 0.64, 7.34], [0.04, 7.94, 10.77], [6.25, 10.4, 5.12], [2.87, 10.11, 10.06], [5.74, 9.44, 10.64], [5.06, 4.07, 0.02], [1.08, 7.61, 8.34], [4.25, 0.71, 6.66], [2.11, 3.64, 6.28], [7.79, 10.28, 2.62], [3.09, 6.32, 6.65], [6.18, 6.3, 7.98], [8.26, 11.02, 10.14], [8.83, 7.82, 8.92]], "Sn": [[6.23, 0.33, 6.89], [5.38, 2.68, 1.55], [4.89, 5.56, 6.61], [6.15, 4.99, 9.65], [3.53, 10.97, 8.39], [8.32, 2.66, 7.36], [1.16, 0.75, 3.15], [9.96, 3.24, 4.58], [2.88, 3.35, 8.07], [5.95, 8.0, 1.05], [6.33, 0.3, 10.67], [9.19, 7.01, 10.71], [10.62, 8.97, 4.98], [1.13, 6.21, 9.92]], "Zn": [[8.08, 5.25, 1.91], [11.0, 3.96, 7.7], [6.01, 10.8, 3.2], [1.4, 5.7, 5.78], [2.79, 0.33, 0.45], [3.56, 10.98, 5.08], [10.27, 7.21, 7.69], [9.04, 3.93, 10.19], [9.11, 5.93, 5.37], [0.25, 0.5, 6.72]]}}, "density": {"method": "The volume that VASP's r²SCAN+rVV10 gave after the learned potential's quench.", "known_error": "It was 4% from the measured density (root mean square) in 45 oxide glasses and dense films.", "g_per_cm3": 6.32}, "thermal_conductivity": {"method": "Calculated by the harmonic theory of Allen and Feldman, in r²SCAN+rVV10 without spin, by our plane-wave PAW DFT code. That relaxed the cell's atoms again at its volume, to 0.003 eV/Å, and found its force constants by perturbation theory, at 500 eV and Γ. They were interpolated to 4×4×4 wavevectors, with the long-ranged forces of the Born charges. A mode's diffusivity sums its couplings to the others by the heat flux, and we gave that sum's delta function a Gaussian's standard deviation of 0.98 meV, which is four spacings of the lower half of the modes. The modes have Bose–Einstein statistics, and the structure is frozen at every temperature. Anharmonicity, the long free paths of sound waves, any electrons' heat and a film's interfaces are left out.", "known_error": "It usually reads low, and it failed its check on films. For about 55 bulk oxide glasses at room temperature, it gave a median 0.8 of the measured value, and 0.65 to 1.1 for eight in ten. About a quarter of those were measured as diffusivities, which we multiplied by our own heat capacities. For 19 oxide and nitride films the median was 0.8 too, but that range was 0.5 to 1.6, and it predicted the changes between one laboratory's films no better than assuming none. In–Zn and In–Ga–Zn oxides read 0.45 to 0.75, and no oxide of Hf or Zr could be checked. Other temperatures are nearly unchecked, and the cold values can be much lower still, as Si₃N₄'s was at 100 K.", "at_300_k_w_per_m_k": 0.748, "along_x_y_and_z_at_300_k_w_per_m_k": [0.684, 0.773, 0.787], "by_temperature_w_per_m_k": {"100 K": 0.43, "150 K": 0.557, "200 K": 0.645, "250 K": 0.706, "300 K": 0.748, "400 K": 0.799, "500 K": 0.827, "600 K": 0.844}}, "dielectric_response": {"method": "Perturbation theory in r²SCAN+rVV10 by our DFT code, on a shifted 2×2×2 mesh, with the ions' part from the harmonic modes at Γ. One soft mode can dominate that part in a cell.", "known_error": "These weren't themselves checked against measurements. In 356 oxide cells both constants were a median 2% above those of a method in VASP, whose static constant erred by about 25% against measured oxides. That one was 1.6 to 1.8 times too high for five of nine films with much La or Zr, and only 0.4 to 0.6 of the four highest measured constants, those of Nb₂O₅, SrTa₂O₆, LaLuO₃ and a bismuth borate.", "electronic_dielectric_constant": 4.32, "static_dielectric_constant": 14.5, "mean_born_charges_e": {"In": 3.23, "O": -2.07, "Sn": 3.92, "Zn": 2.17}}, "run_times": ["r²SCAN+rVV10 relaxation, perturbation theory with a field and Allen–Feldman sums in our DFT code (102 atoms): 937 s on 16 vCPUs (AMD EPYC)."]}